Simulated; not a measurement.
{"step": "HF* → F* + H*", "covered_by": "F*, 12 in the cell, or 8.9 a nm²", "face": "Mo₃Si(110)", "about": "Part of a network of reactions for the thermal atomic layer deposition of Mo3Si on itself. The slab was cut from the crystal at rev-vdW-DF2's lattice (a = 4.891 Å), and is 6.7 Å thick, with its lowest 44% of atoms held and Si outermost. In rev-vdW-DF2 it had the lowest surface energy of 15 endings of 5 low-index faces that aren't polar, each in its smallest cell, at chemical potentials midway between those of the film's equilibria with its two neighbouring solids. In rev-vdW-DF2's tests of this slab with Cl, CO and an adatom, a finer k-mesh than the energies' moved an energy of adsorption by up to 0.008 eV (0.5%), a wider cell (where the site was the same) by 0.005 eV (0.3%), and more held layers by 0.05 eV (3.1%), where the percentages are of those energies' mean size.", "method": "Plane-wave PAW DFT in our DFT code. rev-vdW-DF2 made the structures and vibrations, from starts that learned potentials proposed, and r²SCAN+rVV10, optB88-vdW and RPBE are single points on those structures. optB88-vdW is close kin to rev-vdW-DF2, so their agreement shows little. RPBE has no dispersion, so it binds large fragments too weakly, to the slab and to each other. A star marks what is adsorbed. Energies are electronic, with no zero-point energy unless they say so. PET-MAD ran with D3 dispersion. The slab is Mo48Si24, with its lowest 32 atoms held, in a cell of 1.35 nm² by 22.5 Å, with a dipole correction. Its k-mesh is 2×2 shifted for structures and 3×3 shifted for energies, which are extrapolated from a Gaussian smearing of 0.2 eV. Each energy had a search for lower electronic states. rev-vdW-DF2's also tested for a magnet, and the other methods have spin only where it found one. In a bond or a structure the slab's atoms are marked (s) and the layer's (l), and z is from the slab's highest atom under the layer alone. Atoms count as bonded within 1.22 times the sum of their covalent radii plus 0.1 Å, and hollows of different stacking aren't told apart. Wavenumbers are with the slab held still, so by the reduced mass the stretch of a bond to one of its atoms is too low, by up to about half where that atom is much the lighter. The layer is held still too, so the stretch of a heavy atom's bond to one of its light atoms can be several times too low. The layer's copies are spectators, and whatever the equation names is added to them. Every structure has that same count, which stay whole on the slab but are arranged anew, and its energy is taken against the layer alone, as its own search arranged it, which needn't be the lowest way. What is added can squeeze the spectators into the rest of a small cell, which can cost more than on a wide face at this coverage. Only a metal atom that is added, bare or in a complex, may bond to spectators, and not if one of its ligands is their like. Any other bond to one counts as another species, and so as another step. Whether such a layer would form, or last at a process's temperature, isn't tested here. Each reactant and product is at its lowest found, in a cell of its own with the whole layer.", "the_layer_alone_in_rev-vdW-DF2": {"copies_by_their_bonds": {"F to 1 Si": 7, "F to 1 Mo and 1 Si": 4, "F to 1 Mo": 1}, "it_rebuilds_the_face": "It moves atoms of the slab by up to about 1.1 Å."}, "search": "The learned potential PET-MAD began 18 scans and 40 guesses with the bonds half made, tried tops in 112 further arrangements of the spectators, and refined the lowest. DFT tried 3 of its lowest paths, and a lower one may exist. Moves between sites, of the spectators too, are taken to be faster than the step.", "known_errors": ["Against 15 barriers of small molecules on Ru, Rh, Ir and NiAl, derived from measurements (three are those of functionals that match molecular beams, one of them RPBE), the mean absolute error was 0.41 eV (46% of the mean size) in rev-vdW-DF2, 0.50 (55%) in r²SCAN+rVV10, 0.35 (39%) in optB88-vdW and 0.16 (18%) in RPBE. On average rev-vdW-DF2 put the 7 from the gas 0.56 eV (77%) too low, the 5 splittings on the surface 0.29 eV (31%) too low and the 3 recombinations 0.28 eV (22%) too high. In rev-vdW-DF2, 29 differences between them of over 0.2 eV (0.87 on average) were 58% off, and 86% had the right sign. So rev-vdW-DF2 missed our pass mark (0.2 eV and 25%, with differences under 50% off and 85% right in sign). RPBE met it. Trends between faces are barely tested. No measured case had a halogen, a precursor or a large ligand, or was on Mo or a silicide.", "That check is of clean faces. Among spectators only two values were checked, water's binding among O on Ru and CO's barrier to burning among O on Rh (with 0.44 of a layer, against the measured 0.5), and the mean absolute error was 0.18 eV (20% of the mean size) in rev-vdW-DF2, 0.33 (37%) in r²SCAN+rVV10, 0.18 (21%) in optB88-vdW and 0.27 (30%) in RPBE. These are too few for a pass.", "A lower arrangement may exist. A fragment that is no step's reactant has seldom had such a start.", "Of 161 random states and tops on covered faces, a search twice as long from another seed found one lower by over 0.1 eV for 29 (18%), by 1.12 eV at most, and only a higher one for 25. It found one for 1 of the 2 that had none.", "In 14 random cases with no spin in the narrower cells, VASP's r²SCAN+rVV10 gave the saddles' heights over their two ends within 0.008 eV of this program's on average (1.0% of their mean size), and 0.04 eV at worst."], "outcome": "The top is a saddle that was converged on DFT's forces, with a negative curvature along its mode. DFT relaxations from its two sides gave the structures before and after it. Those could stop at 0.05 eV/Å, so either may be a shelf and no true minimum.", "top_above_the_reactants_eV": {"covered": {"rev-vdW-DF2": 0.95, "r²SCAN+rVV10": 0.92, "optB88-vdW": 0.94, "RPBE": 0.98, "range": "0.06 eV, 6% of their mean size (0.03 eV without RPBE)"}, "clean": {"rev-vdW-DF2": 0.36, "r²SCAN+rVV10": 0.4, "optB88-vdW": 0.35, "RPBE": 0.49}}, "top_above_the_free_molecule_eV": {"covered": {"rev-vdW-DF2": 0.07, "r²SCAN+rVV10": -0.14, "optB88-vdW": 0.03, "RPBE": 0.58, "range": "0.72 eV, 351% of their mean size (0.21 eV without RPBE)", "signs": "differ"}, "clean": {"rev-vdW-DF2": 0.12, "r²SCAN+rVV10": 0.09, "optB88-vdW": 0.1, "RPBE": 0.48}}, "top_above_the_products_eV": {"covered": {"rev-vdW-DF2": 1.37, "r²SCAN+rVV10": 1.4, "optB88-vdW": 1.36, "RPBE": 1.3, "range": "0.10 eV, 7% of their mean size (0.04 eV without RPBE)"}, "clean": {"rev-vdW-DF2": 1.41, "r²SCAN+rVV10": 1.48, "optB88-vdW": 1.41, "RPBE": 1.42}}, "reaction_energy_eV": {"covered": {"rev-vdW-DF2": -0.41, "r²SCAN+rVV10": -0.48, "optB88-vdW": -0.42, "RPBE": -0.33, "range": "0.15 eV, 37% of their mean size (0.07 eV without RPBE)", "signs": "agree"}, "clean": {"rev-vdW-DF2": -1.04, "r²SCAN+rVV10": -1.08, "optB88-vdW": -1.06, "RPBE": -0.93}}, "rise_of_the_top_from_the_clean_face_eV": {"rev-vdW-DF2": -0.05, "r²SCAN+rVV10": -0.23, "optB88-vdW": -0.07, "RPBE": 0.1, "range": "0.33 eV, 293% of their mean size (0.18 eV without RPBE)", "signs": "differ, but only by RPBE's"}, "rates": {"about": "By transition-state theory, at kT/h over the highest in free energy of the top and the two sides, with no tunnelling, diffusion or count of equivalent paths. Where two fragments meet, a constant is per site, and is to be multiplied by both coverages. The adsorbate's atoms vibrate harmonically on a rigid slab, with imaginary modes and those under 50 cm⁻¹ raised to that, which understates the entropy of what is loosely bound. They leave out the layer's own vibrations and the entropy of its arrangements.", "°C": [200, 300, 400], "forward": {"rev-vdW-DF2_zero_point_change_to_the_top_eV": -0.16, "rev-vdW-DF2_prefactor_over_the_top_at_300_°C_per_s": "8.5e+12", "log10_rate_constant_per_s": {"rev-vdW-DF2": [4.4, 6.0, 7.1], "r²SCAN+rVV10": [4.8, 6.3, 7.3], "optB88-vdW": [4.5, 6.0, 7.1], "RPBE": [4.2, 5.8, 6.9], "range": [0.6, 0.5, 0.4], "range_without_RPBE": [0.4, 0.3, 0.2]}}, "backward": {"rev-vdW-DF2_zero_point_change_to_the_top_eV": -0.05, "rev-vdW-DF2_prefactor_over_the_top_at_300_°C_per_s": "6.7e+12", "log10_rate_constant_per_s": {"rev-vdW-DF2": [-1.2, 1.3, 3.0], "r²SCAN+rVV10": [-1.6, 1.0, 2.8], "optB88-vdW": [-1.2, 1.3, 3.0], "RPBE": [-0.6, 1.8, 3.5], "range": [1.0, 0.8, 0.7], "range_without_RPBE": [0.4, 0.3, 0.2]}}, "from_the_gas": {"about": "Of an ideal gas that is trapped at every collision, and then either leaves or takes this step, on 15 sites a nm². It assumes a free way to where the path begins, which may be a ready hole in the layer, so the real chance may be orders of magnitude lower.", "collisions_per_site_and_s_at_10_Pa": [18000.0, 16000.0, 15000.0], "log10_chance_per_collision_if_the_way_in_is_free": {"rev-vdW-DF2": [-2.6, -2.5, -2.5], "r²SCAN+rVV10": [-0.5, -0.8, -1.0], "optB88-vdW": [-2.2, -2.2, -2.2], "RPBE": [-8.0, -7.0, -6.3], "range": [7.5, 6.2, 5.3], "range_without_RPBE": [2.1, 1.7, 1.5]}}}, "in_rev-vdW-DF2": {"apart": {"HF*": "F to 1 Mo", "F*": "F to 1 Mo", "H*": "H to 2 Mo"}, "along_the_path": {"before": {"eV_against_the_top_on_the_structures_mesh": -0.86, "parting_F1–H2_Å": 0.99, "bonded": "F to 1 Mo"}, "top": {"eV_against_the_top_on_the_structures_mesh": 0.0, "parting_F1–H2_Å": 1.22, "bonded": "F to 1 Mo; H to 1 Mo"}, "after": {"eV_against_the_top_on_the_structures_mesh": -0.98, "parting_F1–H2_Å": 2.2, "bonded": "F to 1 Mo; H to 2 Mo and 1 Si"}}, "at_the_top": {"bonds_to_the_slab_Å": {"F1–Mo(s)": [2.1], "H2–Mo(s)": [2.04]}, "own_bonds_Å": {"F1–H2": 1.22}, "bader_charge_e": -0.43, "bader_charges_e": {"F1": -0.61, "H2": 0.18}, "work_function_eV": {"the_layer_alone": 6.55, "with_it": 6.53}, "wavenumbers_cm-1": "1178i 176 199 439 767 1175", "to_the_nearest_spectators_Å": ["H2–F(l) 2.27", "H2–F(l) 2.40", "F1–F(l) 2.65"], "structure_Å": "F1 0.00 0.00 0.77; H2 0.98 -0.46 0.20; Mo(s) -0.41 -0.27 -1.27; F(l) 2.47 1.16 0.74; F(l) 1.07 -2.70 1.05; F(l) 0.41 2.59 0.36"}}, "notes": ["HF* is bound differently on the clean face (no bond to the slab), so the two faces' values are of unlike states."], "doubts": ["The barrier to getting through the layer from the gas has no estimate here, and may be what limits this step."], "notes_on_the_results": {"doubts": ["HF*, with the layer, moves an atom of the slab by about 1.24 Å, so it doesn't simply lie on the face as that was cut.", "F*, with the layer, moves an atom of the slab by about 1.27 Å, so it doesn't simply lie on the face as that was cut.", "H*, with the layer, moves an atom of the slab by about 1.15 Å, so it doesn't simply lie on the face as that was cut.", "The top, with the layer, moves an atom of the slab by about 1.36 Å, so it doesn't simply lie on the face as that was cut."]}, "run_times": ["a search for a fragment's layers with the learned potential PET-MAD (104 atoms): 5,550 s on 16 vCPUs (AMD EPYC).", "anneals by molecular dynamics, and relaxations with a learned potential, and not DFT (84 atoms): 130 s on one shared H100.", "relaxations with a learned potential, and not DFT (84 atoms): 1 s on one shared H100.", "rev-vdW-DF2 relaxation of a slab in our DFT code, 5 runs (84 atoms): 91 to 171 s each on 16 vCPUs (AMD EPYC).", "rev-vdW-DF2 single point on a slab in our DFT code, with a search for lower electronic states, 3 runs (84 to 86 atoms): 78 to 360 s each on 16 vCPUs (AMD EPYC, Intel Xeon).", "a search for a fragment's poses with the learned potential PET-MAD (74 atoms): 252 s on 16 vCPUs (AMD EPYC).", "a search for a step's saddles with the learned potential PET-MAD, 2 runs (74 to 86 atoms): 915 to 1,179 s each on 16 vCPUs (AMD EPYC).", "a search for a fragment's poses among spectators with the learned potential PET-MAD (86 atoms): 498 s on 16 vCPUs (AMD EPYC).", "rev-vdW-DF2 search for a saddle and its ends in our DFT code, with the learned potential PET-MAD choosing the steps (86 atoms): 1,113 s on 16 vCPUs (Intel Xeon).", "r²SCAN+rVV10 single point on a slab in our DFT code, with a search for lower electronic states, 2 runs (84 to 86 atoms): 181 to 403 s each on 16 vCPUs (AMD EPYC, Intel Xeon).", "optB88-vdW single point on a slab in our DFT code, with a search for lower electronic states, 2 runs (84 to 86 atoms): 82 to 171 s each on 16 vCPUs (AMD EPYC, Intel Xeon).", "RPBE single point on a slab in our DFT code, with a search for lower electronic states, 2 runs (84 to 86 atoms): 42 to 55 s each on 16 vCPUs (AMD EPYC).", "rev-vdW-DF2 force constants of an adsorbate by finite differences in our DFT code (86 atoms): 178 s on 16 vCPUs (AMD EPYC)."]}